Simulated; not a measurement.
{"formula": "ScHf2Zr4", "space_group": "R-3m", "property": "Bader charges", "method": {"name": "r²SCAN, with Bader's analysis of an all-electron density by linearised augmented plane waves (LAPW), on the structure that was relaxed by PAW", "program": "The DFT code, after a first analysis in the DFT code", "known_error": "LAPW is used since a first analysis by PAW showed a very flat density between the atoms. There a small change of the density can create, remove or multiply the electrons outside the atoms, and the DFT code warns that even a small error or strain can change an atom's charge by over 1 e. We give no figure for LAPW's own error, and these values are for one functional, one volume and one k-mesh, and for its default basis. A larger basis can still change or remove a faint maximum."}, "notes": ["Sites are numbered by element in the order of the structure's list, and are given only where an element's atoms differ by 0.05 e or more.", "A Bader charge is not an oxidation state: in a salt it's usually smaller, and in an alloy it also counts how the atoms share the space.", "Our own script averages the atoms' charges, and gives any maximum of the density on a bond between two like atoms of a non-metal or metalloid to those atoms.", "Electrons between the atoms, as in an electride, count as an atom's unless the density has a maximum there.", "The values leave out spin–orbit coupling."], "structure": {"cell": {"a": 3.232, "c": 54.198}, "sites": [["Sc", "3a", 0, 0, 0], ["Hf", "6c", 0, 0, 0.0958], ["Zr", "6c", 0, 0, 0.1911], ["Zr", "6c", 0, 0, 0.2841]], "relaxed_in": "r²SCAN", "starting_structure": "a calculated one from the Alexandria database"}, "values": {"mean_charges_e": {"Sc": 0.95, "Hf": -0.15, "Zr": -0.11}, "charges_of_unlike_sites_e": {"Zr1": 0.14, "Zr2": -0.36}, "mean_basin_volumes_Å3": {"Sc": 16.0, "Hf": 23.8, "Zr": 24.7}, "electrons_outside_the_atoms_per_formula_unit": 0.19}, "ground_state": {"method": "r²SCAN", "program": "dft", "energy_above_hull_meV_per_atom": 49, "magnetic_order": "none"}, "notes_on_the_results": {"notes": ["The density has maxima away from the nuclei, whose 0.19 electrons per formula unit belong to no atom.", "Those maxima are faint: on the way to a nearby nucleus the density falls by at most 0.0091%. The charges of a formula unit's atoms add up to the electrons outside the atoms, and so depend on them too.", "A run by PAW on the same build, with a cutoff of 700 eV, has 0.19 electrons per formula unit outside the atoms, and the same charges within 0.01 e."]}, "run_times": {"this_property": ["r²SCAN single point with Bader charges (7 atoms, 625 k-points): 59 s on 4 vCPUs (AMD EPYC).", "r²SCAN all-electron LAPW single point with Bader charges (7 atoms, 625 k-points): 78 s on 4 vCPUs (Intel Xeon).", "r²SCAN single point with Bader charges (7 atoms, 625 k-points, 700 eV cutoff): 32 s on 4 vCPUs (Intel Xeon).", "Together these used 11 vCPU-minutes."]}}